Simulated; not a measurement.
{"formula": "NaBa4CuO4(CO3)2", "space_group": "I-42m", "property": "effective masses", "method": {"name": "r²SCAN without spin–orbit coupling or phonons, as the bare bands' conductivity masses, averaged over each edge's carriers at 300 K", "program": "The DFT code and BoltzTraP2 26.3.1", "known_error": "We have no test on the edges of a gap that may lie between d levels, whose masses depend strongly on the functional."}, "notes": ["A carrier's mass is the harmonic mean over directions.", "The distance to the next band is the least at one k-point, among the states within 0.1 eV of the edge.", "Values are capped at 50 mₑ. A heavier mass is only rough, and the interpolation's noise can make it far too light.", "Coordinates of k are in the reciprocal axes of the conventional cell.", "The remaining notes are on the crystal's structure and ground state.", "In our tests on oxides and fluorides of Cu or Ag that is beyond divalent, the gap in r²SCAN was typically 45 to 65% narrower than HSE06's, which may itself be too wide."], "caution": "Some of these results are doubtful; see the notes after them.", "structure": {"cell": {"a": 5.826, "c": 15.427}, "sites": [["Na", "2a", 0, 0, 0], ["Ba", "8h", 0, 0.5, 0.1173], ["Cu", "2b", 0, 0, 0.5], ["C", "4e", 0, 0, 0.2322], ["O", "4e", 0, 0, 0.148], ["O", "8i", 0.1367, 0.1367, 0.2722], ["O", "8i", 0.2229, 0.2229, 0.5024]], "relaxed_in": "r²SCAN", "starting_structure": "a calculated one from the Materials Project"}, "values": {"electron_mass_mₑ": 1.4, "electron_masses_by_direction_mₑ": {"in the ab plane": 0.94, "along c": "over 50"}, "electron_density_of_states_mass_mₑ": 2.9, "effective_density_of_conduction_states_at_300_K_per_cm3": 1.3e+20, "conduction_bottom_at": "zone-boundary point k = (0.5, 0.5, 0.5)", "distance_to_the_next_conduction_band_eV": 3.21, "hole_mass_mₑ": 2.3, "hole_masses_by_direction_mₑ": {"in the ab plane": 1.5, "along c": "over 50"}, "hole_density_of_states_mass_mₑ": 4.1, "effective_density_of_valence_states_at_300_K_per_cm3": 2.1e+20, "valence_top_at": "zone-boundary point k = (0, 0, 1)", "distance_to_the_next_valence_band_eV": 0.23}, "ground_state": {"method": "r²SCAN", "program": "dft", "energy_above_hull_meV_per_atom": 0, "magnetic_order": "none"}, "notes_on_the_results": {"notes": ["Electrons, whose edge lies at the zone-boundary point k = (0.5, 0.5, 0.5): 0.94 mₑ in the ab plane and over 100000 along c, with a harmonic mean of 1.41. Their density-of-states mass, with all bands and valleys, is 2.95 mₑ. At the edge's own wavevector, the next band lies 3.47 eV higher. Among the states within 0.1 eV of the edge, that vertical distance falls to about 3.21 eV.", "Holes, whose edge lies at the zone-boundary point k = (0, 0, 1): 1.54 mₑ in the ab plane and 19000 along c, with a harmonic mean of 2.31. Their density-of-states mass, with all bands and valleys, is 4.10 mₑ. At the edge's own wavevector, the next band lies 0.33 eV lower. Among the states within 0.1 eV of the edge, that vertical distance falls to about 0.23 eV.", "The gap of these bands, 1.53 eV, is well under HSE06's with spin–orbit coupling, 2.80, but HSE06 can overstate the gaps of such compounds, so either may be the nearer."]}, "run_times": {"this_property": ["r²SCAN single point with band energies, 2 runs (18 atoms, 32 k-points): 12 s (bands at 2 k-points) and 15 s (bands at 27 k-points) on 4 vCPUs (AMD EPYC).", "r²SCAN single point with band energies, 4 runs (18 atoms, 32 k-points): from 16 s (bands at 146 k-points) to 40 s (bands at 320 k-points) on 16 vCPUs (AMD EPYC), summing to 2.0 min.", "BoltzTraP2, band interpolation and Boltzmann transport (18 atoms, 6 bands, 315 irreducible k-points): 4 s on 4 vCPUs (Intel Xeon).", "Together these used 34 vCPU-minutes."]}}